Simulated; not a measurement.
{"formula": "Sr4Sb2S", "space_group": "Cmce", "property": "orbital make-up of the electronic states", "method": {"name": "r²SCAN+rVV10, with Löwdin's projections of the states", "program": "our DFT code", "known_error": "In our tests on 61 crystals, our DFT code and VASP agreed within 0.05 eV on a centre and 1 point on a share nine times in ten, but another choice of orbitals often changes a share by 10 to 60% of itself, and typically moves a centre by 0.1 eV, or by 0.3 for an early metal's d and 0.7 for a metal's p."}, "notes": ["Our DFT code projects the states on free atoms' orbitals, made orthogonal by Löwdin's method, and our own script averages over energy, so counts and shares are approximate.", "A shell's centre is the mean energy of the middle 80% of its filled states, over all its element's atoms, and its marks are the means around their 10% and 90% points. Its count includes its share of the bonds, so a formally empty shell has one too.", "Energies are from the valence-band top, and states are counted down to −17 eV. A shell may have gaps between its marks, so its centre is a mean and needn't be a level. Weight in a distant band can pull a mark far out, and the centre too.", "The shares of the highest filled and the lowest empty state are means over any states that are degenerate with them. Those within 0.3 eV can differ, since a flatter band nearby can outweigh that state.", "The rest of the states lies in shells that aren't named, such as most elements' outer s, or in no orbital, as between the atoms. Most metals' empty p shells aren't projected on, so their neighbours' counts and shares take in part of that weight.", "The empty d shell of Sr is projected on for the shares, and not for the counts.", "The d shell of Sr is wide enough to take in part of the neighbours' states, so its weight in the filled states can be too high.", "These states are calculated without spin–orbit coupling, which would split Sb 5p.", "The remaining notes are on the crystal's structure and ground state.", "The gap in r²SCAN+rVV10 is typically 20 to 30% too narrow, by our tests.", "With spin–orbit coupling a gap in r²SCAN+rVV10 is usually too narrow, so it needn't be nearer the real one than the gap without."], "structure": {"cell": {"a": 7.477, "b": 16.619, "c": 8.2}, "sites": [["Sr", "8e", 0.25, 0.022, 0.25], ["Sr", "8f", 0, 0.1793, 0.9169], ["Sb", "8f", 0, 0.1322, 0.528], ["S", "4a", 0, 0, 0]], "relaxed_in": "r²SCAN+rVV10", "starting_structure": "a calculated one from the Alexandria database"}, "values": {"filled_shells": {"Sb 5s": {"electrons_per_atom": 1.8, "centre_eV": -7.87, "lower_mark_eV": -8.1, "upper_mark_eV": -7.6}, "Sb 5p": {"electrons_per_atom": 4.9, "centre_eV": -0.98, "lower_mark_eV": -1.7, "upper_mark_eV": -0.3}, "S 3p": {"electrons_per_atom": 5.4, "centre_eV": -3.38, "lower_mark_eV": -3.9, "upper_mark_eV": -2.4}}, "shares_within_0.3_eV_of_the_valence_band_top_percent": {"Sb 5p": 73, "Sr 4d": 20, "S 3p": 1, "the rest": 4}, "shares_within_0.3_eV_of_the_conduction_band_bottom_percent": {"Sr 4d": 77, "Sb 5p": 3, "Sb 5s": 2, "the rest": 18}, "shares_of_the_highest_filled_state_percent": {"Sb 5p": 70, "Sr 4d": 23, "S 3p": 4, "Sb 5s": 1, "the rest": 2}, "shares_of_the_lowest_empty_state_percent": {"Sr 4d": 77, "Sb 5s": 1, "the rest": 21}}, "ground_state": {"method": "r²SCAN+rVV10", "program": "our DFT code", "energy_above_hull_meV_per_atom": 78, "magnetic_order": "none"}, "run_times": {"this_property": ["Our DFT code, r²SCAN+rVV10 single point with density of states, 2 runs (14 atoms, 48 k-points, 448-point k-mesh for the density of states): 33 to 35 s each on 16 vCPUs (AMD EPYC).", "Of these, the runs added for the analysis of the shells (methods run: r²SCAN+rVV10) used 8.8 vCPU-minutes.", "Of these, the runs added for the analysis of the band edges (methods run: r²SCAN+rVV10) used 9.3 vCPU-minutes.", "A calculation may also rest on runs that weren't added for it."]}}